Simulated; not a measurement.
{"formula": "SnP", "space_group": "I4mm", "property": "Bader charges", "method": {"name": "r²SCAN, with Bader's analysis of the density", "program": "our DFT code", "known_error": "In our tests on over 100 crystals, our DFT code's and VASP's mean charges of an element differed by 0.01 e in the median, and by about 0.3 e at most, in perchlorates, where our DFT code's match a calculation with all the electrons."}, "notes": ["A Bader charge is not an oxidation state: in a salt it's usually smaller, and in an alloy it also counts how the atoms share the space.", "Our own script averages the atoms' charges, and gives any maximum of the density on a bond between two like atoms of a non-metal or metalloid to those atoms.", "Electrons between the atoms, as in an electride, count as an atom's unless the density has a maximum there.", "The values leave out spin–orbit coupling.", "The remaining notes are on the crystal's structure and ground state.", "The measured crystal that matches it was made under high pressure, and may be only metastable at normal pressure.", "A real form can lie above another if it is made at high pressure or temperature. DFT can also misrank two forms, as r²SCAN puts rutile above anatase, and hcp Co above bcc."], "caution": "The crystal's structure or ground state is in some doubt; see the notes after the results.", "values": {"mean_charges_e": {"Sn": 0.9, "P": -0.9}, "mean_basin_volumes_Å3": {"Sn": 20.7, "P": 24.1}}, "structure": {"cell": {"a": 3.835, "c": 6.092}, "sites": [["Sn", "2a", 0, 0, 0], ["P", "2a", 0, 0, 0.4282]], "relaxed_in": "r²SCAN", "starting_structure": "a measured one from the Crystallography Open Database"}, "ground_state": {"method": "r²SCAN", "program": "our DFT code", "energy_above_hull_meV_per_atom": 41, "magnetic_order": "none"}, "notes_on_the_results": {"notes": ["The remaining notes are on the crystal's structure and ground state.", "The crystal lies 41 meV per atom above another structure of this formula, one from our own calculations in space group P-3."]}, "run_times": {"this_property": ["Our DFT code, r²SCAN single point with Bader charges (2 atoms, 17×17×17 k-mesh): 9 s on 4 vCPUs (Intel Xeon)."]}}